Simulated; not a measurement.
{"formula": "Ti5AuIn4", "space_group": "P4/mmm", "property": "magnetic ground state among collinear orders", "method": {"name": "r²SCAN", "program": "dft", "known_error": "On metals with no moment on V to Ni or in an f shell in our tests, it told rightly whether a magnet has a net moment or is an antiferromagnet in 4 of 7, gave moments to 7 of 18 that have no magnetic order, and made weak magnets' moments several times too large. Its competing phases and elements may have used any of our builds. Put on one zero, their energies agreed within 0.13 meV per atom in nine of ten, but about one magnetic run in fifty ended in another state."}, "notes": ["The moments are spins alone, and a site's is that within a sphere whose radius is about 0.4 of its atom's shortest bond.", "A label such as Ti1 counts that element's sites, in the structure's order.", "The values with spin–orbit coupling rest on a further run, with no atom moved and the spins started along c. All the others leave it out.", "r²SCAN can give a metal moments that are too large, or that the real one lacks, and can choose the wrong order."], "caution": "Some of these results are doubtful; see the notes after them.", "structure": {"cell": {"a": 2.975, "c": 21.036}, "sites": [["Ti", "1a", 0, 0, 0], ["Ti", "2g", 0, 0, 0.2034], ["Ti", "2g", 0, 0, 0.4091], ["Au", "1d", 0.5, 0.5, 0.5], ["In", "2h", 0.5, 0.5, 0.1018], ["In", "2h", 0.5, 0.5, 0.3054]], "relaxed_in": "r²SCAN", "starting_structure": "a calculated one from the Alexandria database"}, "values": {"magnetic_order": "antiferromagnetic", "kind_of_order_is_decided_in_this_method": false, "net_moment_μB_per_formula_unit": 0.0, "site_moments_μB": {"Ti1": [0.33, -0.33], "Ti2": [0.41, -0.41], "Ti3": [0.87, -0.87]}, "with_spin_orbit": {"sizes_of_spin_moments_μB": {"Ti": {"from": 0.15, "to": 0.86}}}, "without_it_on_the_same_k_points": {"sizes_of_spin_moments_μB": {"Ti": {"from": 0.15, "to": 0.87}}}, "list_of_orders": [{"order": "the ground state's order (spins opposed in none of the Ti1–Ti1 pairs at 2.97 Å, all of the Ti3–Ti3 pairs at 3.83 Å, all of the Ti1–Ti2 pairs at 4.30 Å and all of the Ti2–Ti3 pairs at 4.37 Å)", "energy_meV_per_magnetic_atom": -2.6}, {"order": "spins opposed in none of the Ti1–Ti1 pairs at 2.97 Å, none of the Ti3–Ti3 pairs at 3.83 Å, all of the Ti1–Ti2 pairs at 4.30 Å and all of the Ti2–Ti3 pairs at 4.37 Å", "energy_meV_per_magnetic_atom": 0}, {"order": "spins opposed in none of the Ti1–Ti1 pairs at 2.97 Å, all of the Ti3–Ti3 pairs at 3.83 Å, all of the Ti1–Ti2 pairs at 4.30 Å and half of the Ti2–Ti3 pairs at 4.37 Å", "energy_meV_per_magnetic_atom": 9.6}, {"order": "spins opposed in all of the Ti1–Ti1 pairs at 2.97 Å, all of the Ti3–Ti3 pairs at 3.83 Å, all of the Ti1–Ti2 pairs at 4.30 Å and all of the Ti2–Ti3 pairs at 4.37 Å", "energy_meV_per_magnetic_atom": 63}]}, "ground_state": {"method": "r²SCAN", "program": "dft", "energy_above_hull_meV_per_atom": 18}, "notes_on_the_results": {"notes": ["By their coarse meshes of k-points, the list's energies can be several meV off.", "The magnetic order is undecided, since the lowest states are too close to rank with confidence. One of them has a net moment of 1.1 μB per formula unit, and the values are for another. Spins are parallel out to 2.97 Å, and opposed in all of the Ti3–Ti3 pairs at 3.82 Å and in none at 4.21 Å. That leaves out the Ti atoms with smaller moments. The spins form (001) layers 3.8 to 17.2 Å apart, two up and two down.", "This is the lowest state found from 29 collinear starts. The list's distances and energies, per magnetic atom, are from rougher runs with fewer k-points, on the structure relaxed from parallel spins. With the two compared states relaxed and with the full k-points, this state lies 1.1 meV per magnetic atom below the state that parallel spins led to. Some spins of a parallel start turned over by themselves, so there is no relaxed parallel state to compare with. One of the rougher runs did end with its spins parallel (0.2 to 0.8 μB on Ti), at +15.3 on the list's scale. The list leaves out further states, from +12.7 up. The atoms that count as magnetic here are 2/5 of the Ti."]}}